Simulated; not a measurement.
{"series": "Two layers of GaS, parallel", "what_changes": "the vertical pressure", "about": "These values are gathered from the members' own records, and the series may have further members that aren't given here. A pair of members is compared in the methods that have both. The methods disagree on it if two put it in opposite orders, each by more than any stated margin, and it's otherwise too close to tell if one is within that margin. Signs are counted likewise. A percentage is null where the mean size is within the margin. Agreement between methods doesn't show that they're right.", "quantities": [{"quantity": "the size of the change in the potential's step between the two hollow stackings, in mV", "methods_and_checks": ["Plane-wave PAW DFT in VASP, for free-standing layers with static nuclei, each in its method's own structure. Any values in HSE06 or the RPA are instead single points on the r²SCAN+rVV10 structures. Each layer's type of structure is assumed, and it may never have been made in that form. r²SCAN+rVV10's steps are 10% off measured ones in bilayers and 20% in thicker stacks, for BN and dichalcogenides. It puts MoS₂'s above those of WS₂, MoSe₂ and WSe₂, where the one study of all four puts it lowest. Barriers, binding energies and gaps weren't checked against measurements, and the one wall's width that was is 51% too large. "], "members": [{"member": "0 GPa", "r²SCAN+rVV10": 20.5, "LDA": 46.7, "HSE06-D3(BJ)": 14.0}, {"member": "1 GPa", "r²SCAN+rVV10": 31.0, "LDA": 65.1, "HSE06-D3(BJ)": 22.5}, {"member": "2 GPa", "r²SCAN+rVV10": 40.9, "LDA": 79.5, "HSE06-D3(BJ)": 30.5}, {"member": "4 GPa", "r²SCAN+rVV10": 56.7, "LDA": 99.7, "HSE06-D3(BJ)": 42.9}, {"member": "8 GPa", "r²SCAN+rVV10": 74.4, "LDA": 121.7, "HSE06-D3(BJ)": 56.4}], "agreement": {"all methods": {"on_each_member's_sign": {"agree": 5, "disagree": 0}, "on_each_pair's_order": {"agree": 10, "disagree": 0}}, "LDA against r²SCAN+rVV10": {"on_each_member's_sign": {"agree": 5, "disagree": 0}, "on_each_pair's_order": {"agree": 10, "disagree": 0}, "mean_difference": 37.8, "mean_absolute_difference_as_percent_of_the_mean_size": 84.7, "mean_absolute_difference_in_changes_between_members_as_percent_of_their_mean_size": 38.3}, "HSE06-D3(BJ) against r²SCAN+rVV10": {"on_each_member's_sign": {"agree": 5, "disagree": 0}, "on_each_pair's_order": {"agree": 10, "disagree": 0}, "mean_difference": -11.4, "mean_absolute_difference_as_percent_of_the_mean_size": 25.6, "mean_absolute_difference_in_changes_between_members_as_percent_of_their_mean_size": 21.2}}}, {"quantity": "the barrier to sliding out of the lower hollow, in meV per cell"}, {"quantity": "the spacing in the lower hollow, in Å", "methods_and_checks": ["Plane-wave PAW DFT in VASP, for free-standing layers with static nuclei, each in its method's own structure. Any values in HSE06 or the RPA are instead single points on the r²SCAN+rVV10 structures. Each layer's type of structure is assumed, and it may never have been made in that form. r²SCAN+rVV10's steps are 10% off measured ones in bilayers and 20% in thicker stacks, for BN and dichalcogenides. It puts MoS₂'s above those of WS₂, MoSe₂ and WSe₂, where the one study of all four puts it lowest. Barriers, binding energies and gaps weren't checked against measurements, and the one wall's width that was is 51% too large. "], "members": [{"member": "0 GPa", "r²SCAN+rVV10": 3.184, "LDA": 3.01}, {"member": "1 GPa", "r²SCAN+rVV10": 3.035, "LDA": 2.858}, {"member": "2 GPa", "r²SCAN+rVV10": 2.922, "LDA": 2.756}, {"member": "4 GPa", "r²SCAN+rVV10": 2.768, "LDA": 2.615}, {"member": "8 GPa", "r²SCAN+rVV10": 2.57, "LDA": 2.435}], "agreement": {"margin": 0.005, "all methods": {"on_each_member's_sign": {"agree": 5, "disagree": 0}, "on_each_pair's_order": {"agree": 10, "disagree": 0}}, "LDA against r²SCAN+rVV10": {"on_each_member's_sign": {"agree": 5, "disagree": 0}, "on_each_pair's_order": {"agree": 10, "disagree": 0}, "mean_difference": -0.161, "mean_absolute_difference_as_percent_of_the_mean_size": 5.6, "mean_absolute_difference_in_changes_between_members_as_percent_of_their_mean_size": 7.0}}}, {"quantity": "the gap in the hollow that is lower in r²SCAN+rVV10, in eV", "methods_and_checks": ["Plane-wave PAW DFT in VASP, for free-standing layers with static nuclei, each in its method's own structure. Any values in HSE06 or the RPA are instead single points on the r²SCAN+rVV10 structures. Each layer's type of structure is assumed, and it may never have been made in that form. r²SCAN+rVV10's steps are 10% off measured ones in bilayers and 20% in thicker stacks, for BN and dichalcogenides. It puts MoS₂'s above those of WS₂, MoSe₂ and WSe₂, where the one study of all four puts it lowest. Barriers, binding energies and gaps weren't checked against measurements, and the one wall's width that was is 51% too large. "], "members": [{"member": "0 GPa", "r²SCAN+rVV10": 2.38, "LDA": 1.958, "HSE06": 2.857}, {"member": "1 GPa", "r²SCAN+rVV10": 2.289, "LDA": 1.855, "HSE06": 2.764}, {"member": "2 GPa", "r²SCAN+rVV10": 2.209, "LDA": 1.776, "HSE06": 2.682}, {"member": "4 GPa", "r²SCAN+rVV10": 2.083, "LDA": 1.653, "HSE06": 2.553}, {"member": "8 GPa", "r²SCAN+rVV10": 1.888, "LDA": 1.474, "HSE06": 2.352}], "agreement": {"margin": 0.02, "all methods": {"on_each_member's_sign": {"agree": 5, "disagree": 0}, "on_each_pair's_order": {"agree": 10, "disagree": 0}}, "LDA against r²SCAN+rVV10": {"on_each_member's_sign": {"agree": 5, "disagree": 0}, "on_each_pair's_order": {"agree": 10, "disagree": 0}, "mean_difference": -0.427, "mean_absolute_difference_as_percent_of_the_mean_size": 19.7, "mean_absolute_difference_in_changes_between_members_as_percent_of_their_mean_size": 4.3}, "HSE06 against r²SCAN+rVV10": {"on_each_member's_sign": {"agree": 5, "disagree": 0}, "on_each_pair's_order": {"agree": 10, "disagree": 0}, "mean_difference": 0.472, "mean_absolute_difference_as_percent_of_the_mean_size": 21.7, "mean_absolute_difference_in_changes_between_members_as_percent_of_their_mean_size": 2.6}}}, {"quantity": "a lone shear wall's width in the continuum model, in nm", "methods_and_checks": ["Plane-wave PAW DFT in VASP, for free-standing layers with static nuclei, each in its method's own structure. Any values in HSE06 or the RPA are instead single points on the r²SCAN+rVV10 structures. Each layer's type of structure is assumed, and it may never have been made in that form. r²SCAN+rVV10's steps are 10% off measured ones in bilayers and 20% in thicker stacks, for BN and dichalcogenides. It puts MoS₂'s above those of WS₂, MoSe₂ and WSe₂, where the one study of all four puts it lowest. Barriers, binding energies and gaps weren't checked against measurements, and the one wall's width that was is 51% too large. "], "members": [{"member": "0 GPa", "r²SCAN+rVV10": 4.55, "LDA": 4.34}, {"member": "1 GPa", "r²SCAN+rVV10": 3.65, "LDA": 3.38}, {"member": "2 GPa", "r²SCAN+rVV10": 3.14, "LDA": 2.89}, {"member": "4 GPa", "r²SCAN+rVV10": 2.56, "LDA": 2.34}, {"member": "8 GPa", "r²SCAN+rVV10": 1.98, "LDA": 1.81}], "agreement": {"margin": 0.05, "all methods": {"on_each_member's_sign": {"agree": 5, "disagree": 0}, "on_each_pair's_order": {"agree": 10, "disagree": 0}}, "LDA against r²SCAN+rVV10": {"on_each_member's_sign": {"agree": 5, "disagree": 0}, "on_each_pair's_order": {"agree": 10, "disagree": 0}, "mean_difference": -0.224, "mean_absolute_difference_as_percent_of_the_mean_size": 7.1, "mean_absolute_difference_in_changes_between_members_as_percent_of_their_mean_size": 3.9}}}]}